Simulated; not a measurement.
{"formula": "La2ZrN2Te2", "space_group": "I4/mmm", "property": "band gap", "method": {"name": "HSE06, without phonons or spin–orbit coupling, but for the values that name the coupling", "program": "dft", "known_error": "In our tests on 150 semiconductors to which it gave 1 to 4 eV, HSE06 missed the measured gap by 0.3 eV on average, and was up to about 1 eV too narrow in ionic ones."}, "notes": ["The change that spin–orbit coupling makes to the gap is from HSE06 made self-consistent with it.", "In our tests on 16 gaps under 4 eV, HSE06 with the coupling was 0.2 eV narrower than measured on average, and it can be 1 eV narrower in an ionic crystal."], "structure": {"cell": {"a": 4.347, "c": 17.021}, "sites": [["La", "4e", 0, 0, 0.3983], ["Zr", "2a", 0, 0, 0], ["N", "4c", 0, 0.5, 0], ["Te", "4e", 0, 0, 0.1768]], "relaxed_in": "r²SCAN", "starting_structure": "a calculated one from the Alexandria database"}, "values": {"band_gap_eV": 1.07, "gap_type": "direct", "valence_top_at": "Γ", "conduction_bottom_at": "Γ", "least_direct_gap_eV": 1.07, "band_gap_with_spin_orbit_eV": 0.84, "least_direct_gap_with_spin_orbit_eV": 0.84}, "ground_state": {"method": "r²SCAN", "program": "dft", "energy_above_hull_meV_per_atom": 75, "band_gap_eV": 0.74, "band_gap_with_spin_orbit_eV": 0.54, "magnetic_order": "none"}, "run_times": {"this_property": ["HSE06 single point with band energies (7 atoms, 147 k-points, bands at 1 k-point): 13 s on 16 vCPUs (AMD EPYC).", "HSE06 single point (7 atoms, 25 k-points): 7 s on 16 vCPUs (AMD EPYC).", "HSE06+SOC single point (7 atoms, 25 k-points): 25 s on 16 vCPUs (AMD EPYC).", "Together these used 12 vCPU-minutes."]}}